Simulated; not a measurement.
{"formula": "Tl2ZrI5Cl", "space_group": "I4mm", "property": "electric field gradients and quadrupole couplings", "method": {"name": "r²SCAN+rVV10", "program": "dft", "known_error": "In our tests on 74 crystals, 83 quadrupole couplings of various elements lay typically 10% from the measured ones, and within 25% four times in five, though small ones can be far off."}, "notes": ["The gradients are for atoms at rest. Vzz is the tensor's principal value of largest size. A coupling is the size of eQVzz/h, for the isotope's tabulated quadrupole moment Q (Stone, IAEA, INDC(NDS)-0833, 2021). A site's number counts its element's sites in the structure's order.", "Spin–orbit coupling is left out, which can move the gradients at and beside Tl and I. In our tests it moved some heavy elements' by next to nothing, and Bi's in Bi₂Se₃ by over half.", "We haven't compared a gradient at Tl with measurement, so the known error doesn't cover it.", "The remaining notes are on the crystal's structure and ground state.", "The gap of a halide in r²SCAN+rVV10 is typically 25 to 35% too narrow, by our tests.", "With spin–orbit coupling a gap in r²SCAN+rVV10 is usually too narrow, so it needn't be nearer the real one than the gap without."], "caution": "The crystal's structure or ground state is in some doubt; see the notes after the results.", "values": {"sites": {"Tl": {"Vzz_1e21_V_per_m2": 1.49, "asymmetry": 0.1}, "Zr": {"Vzz_1e21_V_per_m2": -7.16, "asymmetry": 0.0, "isotope": "91Zr", "quadrupole_coupling_size_MHz": 30.5, "highest_NQR_line_MHz": 9.14}, "I1": {"Vzz_1e21_V_per_m2": 14.1, "asymmetry": 0.0, "isotope": "127I", "quadrupole_coupling_size_MHz": 235, "highest_NQR_line_MHz": 70.4}, "I2": {"Vzz_1e21_V_per_m2": 13.3, "asymmetry": 0.68, "isotope": "127I", "quadrupole_coupling_size_MHz": 222, "highest_NQR_line_MHz": 61.9}, "Cl": {"Vzz_1e21_V_per_m2": 3.02, "asymmetry": 0.0, "Vzz_axis": "along c (towards a neighbouring Zr)", "isotope": "35Cl", "quadrupole_coupling_size_MHz": 5.97, "highest_NQR_line_MHz": 2.99}}}, "structure": {"cell": {"a": 8.097, "c": 10.501}, "sites": [["Tl", "4b", 0, 0.5, 0], ["Zr", "2a", 0, 0, 0.2276], ["I", "2a", 0, 0, 0.9588], ["I", "8c", 0.2502, 0.2502, 0.216], ["Cl", "2a", 0, 0, 0.4576]], "relaxed_in": "r²SCAN+rVV10", "starting_structure": "a calculated one from the Alexandria database"}, "ground_state": {"method": "r²SCAN+rVV10", "program": "dft", "energy_above_hull_meV_per_atom": 50, "magnetic_order": "none"}, "notes_on_the_results": {"notes": ["By Löwdin's projections, Cl's p orbital along the axis of Vzz holds 1.76 electrons, and the two across it 1.83 each on average. These counts move charge from anions to cations, so they compare only between sites with like neighbours, and to about 0.03 electron. In our tests an imbalance of under 0.2 electron followed the gradient poorly.", "The remaining notes are on the crystal's structure and ground state.", "The crystal's relaxation moved far from the starting structure.", "The crystal's strongest bonds, judged by their lengths, formed layers before its relaxation, and now form a three-dimensional network."]}, "run_times": {"this_property": ["r²SCAN+rVV10 single point with electric field gradients (9 atoms, 5×5×5 k-mesh): 38 s on 4 vCPUs (Intel Xeon).", "r²SCAN+rVV10 single point (9 atoms, 5×5×5 k-mesh): 48 s on 4 vCPUs (Intel Xeon).", "Together these used 5.7 vCPU-minutes."]}}